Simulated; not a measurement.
{"formula": "Ba5RhAg2", "space_group": "C2/c", "property": "Bader charges", "method": {"name": "r²SCAN, with Bader's analysis of the density", "program": "our DFT code", "known_error": "In our tests on over 100 crystals, our DFT code's and VASP's mean charges of an element differed by 0.01 e in the median, and by about 0.3 e at most, in perchlorates, where our DFT code's match a calculation with all the electrons."}, "notes": ["Sites are numbered by element in the order of the structure's list, and are given only where an element's atoms differ by 0.05 e or more.", "A Bader charge is not an oxidation state: in a salt it's usually smaller, and in an alloy it also counts how the atoms share the space.", "Our own script averages the atoms' charges, and gives any maximum of the density on a bond between two like atoms of a non-metal or metalloid to those atoms.", "Electrons between the atoms, as in an electride, count as an atom's unless the density has a maximum there."], "structure": {"cell": {"a": 19.472, "b": 7.796, "c": 8.769, "beta": 97.79}, "sites": [["Ba", "4e", 0, 0.0831, 0.25], ["Ba", "8f", 0.1025, 0.3793, 0.9257], ["Ba", "8f", 0.2172, 0.071, 0.303], ["Rh", "4c", 0.25, 0.25, 0], ["Ag", "8f", 0.1015, 0.2025, 0.5709]], "relaxed_in": "r²SCAN", "starting_structure": "a calculated one from the Alexandria database"}, "values": {"mean_charges_e": {"Ba": 0.94, "Rh": -1.76, "Ag": -1.48}, "charges_of_unlike_sites_e": {"Ba1": 0.87, "Ba2": 0.92, "Ba3": 1.0}, "mean_basin_volumes_Å3": {"Ba": 37.9, "Rh": 39.8, "Ag": 50.3}}, "ground_state": {"method": "r²SCAN", "program": "our DFT code", "energy_above_hull_meV_per_atom": 46, "magnetic_order": "none"}, "run_times": {"this_property": ["Our DFT code, r²SCAN single point with Bader charges (16 atoms, 162 k-points): 56 s on 16 vCPUs (Intel Xeon)."]}}